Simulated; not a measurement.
{"formula": "Ni2Pd3Pt", "space_group": "C2/m", "property": "Bader charges", "method": {"name": "r²SCAN, with Bader's analysis of the density", "program": "our DFT code", "known_error": "In our tests on over 100 crystals, our DFT code's and VASP's mean charges of an element differed by 0.01 e in the median, and by about 0.3 e at most, in perchlorates, where our DFT code's match a calculation with all the electrons."}, "notes": ["Sites are numbered by element in the order of the structure's list, and are given only where an element's atoms differ by 0.05 e or more.", "A Bader charge is not an oxidation state: in a salt it's usually smaller, and in an alloy it also counts how the atoms share the space.", "Our own script averages the atoms' charges, and gives any maximum of the density on a bond between two like atoms of a non-metal or metalloid to those atoms.", "Electrons between the atoms, as in an electride, count as an atom's unless the density has a maximum there.", "The values leave out spin–orbit coupling.", "The remaining notes are on the crystal's structure and ground state.", "r²SCAN can give a metal moments that are too large, or that the real one lacks, and can choose the wrong order."], "values": {"mean_charges_e": {"Ni": 0.37, "Pd": -0.09, "Pt": -0.47}, "charges_of_unlike_sites_e": {"Pd1": -0.11, "Pd2": -0.06, "Pd3": -0.1}, "mean_basin_volumes_Å3": {"Ni": 10.6, "Pd": 14.9, "Pt": 16.8}}, "structure": {"cell": {"a": 11.472, "b": 3.824, "c": 8.417, "beta": 116.41}, "sites": [["Ni", "4i", 0.0417, 0, 0.3831], ["Ni", "4i", 0.2854, 0, 0.6208], ["Pd", "4i", 0.126, 0, 0.138], ["Pd", "4i", 0.2069, 0, 0.8678], ["Pd", "4i", 0.4639, 0, 0.1391], ["Pt", "4i", 0.3735, 0, 0.3928]], "relaxed_in": "r²SCAN", "starting_structure": "a calculated one from the Alexandria database"}, "ground_state": {"method": "r²SCAN", "program": "our DFT code", "energy_above_hull_meV_per_atom": 19, "magnetic_order": "ferromagnetic"}, "run_times": {"this_property": ["Our DFT code, r²SCAN single point with Bader charges (12 atoms, 648 k-points, spin-polarised): 1.9 min on 16 vCPUs (AMD EPYC)."]}}